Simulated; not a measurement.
{"about": "The threshold displacement energy is the least kinetic energy that one atom of a crystal has to be given for a defect to be left behind. It decides which ions and electrons damage the crystal in plasma etching, ion implantation and electron microscopy, and it depends strongly on the direction of the kick.", "case": "N, bonded to 4 Ga, in GaN (wurtzite structure), kicked in one direction (about 3° off [0 0 0 −1], 3° from pointing at a bonded neighbour)", "series": ["Displacing N, bonded to 4 Ga, in GaN (wurtzite structure), as the kick's direction (indexed in hexagonal axes) changes", "Displacing an atom X, bonded to 4 A, in crystals AX of the wurtzite structure, with the kick's direction fixed (about 3° off [0 0 0 −1], 3° from pointing at a bonded neighbour), as the crystal changes"], "method": "Born–Oppenheimer molecular dynamics in r²SCAN, in VASP (plane waves to 400 eV, the PAW files Ga_d_GW, N_GW_new, the Γ point alone, no spin, and Gaussian smearing of 0.1 eV), in a cell of 192 atoms at the lattice constants of r²SCAN. One atom of the relaxed crystal is given the kick, and our own velocity Verlet integrator moves the atoms on VASP's forces. Friction on the half of the atoms that lie farthest from the kick stands in for the rest of the crystal. A trajectory ends once every atom is back on a site of its own element, though not necessarily its first one, or once the damage has stopped changing. What is left is then relaxed, and counts as damage if an atom is still out of place and the cell lies over 0.5 eV above the perfect one. The kick is raised in strides of 20%, or more while no atom gets far, and the first stride that leaves damage is halved. Where an atom first went over 1.8 bonds and came back, at under two thirds of the threshold, the kicks 9.5% on either side are tried too.", "limits": "The nuclei are classical and start at rest, with no thermal or zero-point motion, which would blur the threshold. The electrons stay in their lowest state without spin, so excited states and doping play no part. The cell as a whole is neutral, though a vacancy and an interstitial in it can take opposite charges. Damage counts as lasting if it's still there at the end, however small the barrier to its healing, so much of it may not survive at room temperature. A stronger kick doesn't always leave more damage, and a narrow window of damage can be missed between the kicks that were tried, or below them.", "tests_of_the_method": "The cell's size, the friction and the rules for ending a trajectory were tested without DFT, on 180 thresholds in eight classical models of Si, diamond, SiC, GaN, CdTe, quartz and MgO, against longer runs in cells of about 4,000 atoms with no friction, and with the damage relaxed in both. Of the thresholds for any damage, 60% were the same and 86% within 20%, but 8% differed by over a factor of 1.5, and those for a vacancy and an interstitial did about as well. In the same models a search in steps of 9.5% found a lower window of damage in a tenth of the cases, a median 30% lower. The PAW files' errors at short range are from two free atoms' energy in r²SCAN, in VASP at 400 eV, less that with all electrons, in PySCF. Of 24 relaxed vacancy–interstitial pairs that were drawn at random (in Al2O3, AlN, GaAs, Ge, MgO, Si3N4, SiC, SiGe, SiO2), and run for 0.5 ps at about 250 K, 24 lasted. ", "lab_check": "In tetrahedral semiconductors this method passed its check against measurements. It sets r²SCAN's least threshold for a vacancy and an interstitial, over 10 to 16 directions, against one study's least threshold for each atom, as measured by irradiation with electrons: Si in Si, 10.4 against 12.9 eV (−19%, Loferski and Rappaport, Phys. Rev. 111, 432 (1958)); Ge in Ge, 9.52 against 14.5 eV (−34%, Loferski and Rappaport, Phys. Rev. 111, 432 (1958)); C in diamond, 31.1 against 35 eV (−11%, Phys. Rev. B 14, 3690 (1976)); C in SiC (3C), 18 against 21 eV (−14%, Limoge, C. R. Physique 9, 370 (2008)); As in GaAs, 10.4 against 10 eV (+4%, Barry et al., IEEE Trans. Nucl. Sci. 37, 1726 (1990)); P in InP, 10.4 against 8 eV (+30%, Massarani and Bourgoin, Phys. Rev. B 34, 2470 (1986)); Ga in GaN, 23.7 against 19 eV (+25%, IEEE Trans. Nucl. Sci. (2002)). The median error is 19%, against a pass mark of 25%. Of the 13 pairs whose measured values differ by a factor of 1.5 or more, 11 are in the right order, against a mark of 80%, and the error in their log ratios is 32% of those ratios' size, against a mark of 50%. Our rule for an empty site was changed after InP's first results had been seen. That is 7 of the 14 atoms that were planned, and the rest were left out for their cost and their little use in chips. Indium in InP wasn't among them, as its two measurements disagree (3 to 4 eV, and 6.7), but our 10.4 eV is at least 55% over both, and with 6.7 the pairs' order would just miss its mark. Our damage may be among any element and has to last only a picosecond or less, whereas a measurement is put down to one element, and sees only defects that last far longer.", "crystal_in_r²SCAN": {"name": "GaN (wurtzite structure)", "axes_in_which_directions_are_indexed_Å": {"a": [3.188, 0.0, 0.0], "b": [-1.594, 2.761, 0.0], "c": [0.0, 0.0, 5.192]}, "volume_per_atom_Å³": 11.42, "masses_Da": {"Ga": 69.72, "N": 14.01}, "shortest_distance_between_the_supercell's_images_Å": 14.1, "the_struck_atom's_bonds_Å": {"Ga": [1.95, 1.95, 1.95, 1.96]}, "the_struck_atom's_Bader_charge": -1.6, "mean_Bader_charges": {"Ga": 1.6, "N": -1.6}}, "direction": {"name": "about 3° off [0 0 0 −1], 3° from pointing at a bonded neighbour", "unit_vector": [0.008, 0.052, -0.999], "atoms_near_its_line": [{"element": "Ga", "ahead_Å": 1.95, "aside_Å": 0.1}, {"element": "N", "ahead_Å": 2.53, "aside_Å": 1.93}, {"element": "N", "ahead_Å": 2.56, "aside_Å": 1.89}, {"element": "N", "ahead_Å": 2.69, "aside_Å": 1.7}, {"element": "Ga", "ahead_Å": 4.51, "aside_Å": 1.94}, {"element": "Ga", "ahead_Å": 4.64, "aside_Å": 1.6}]}, "threshold_displacement_energy_in_r²SCAN": {"for_any_lasting_damage": {"eV": 70.8, "between_eV": [67.5, 74.0]}, "for_a_vacancy_and_an_interstitial": {"eV": 70.8, "between_eV": [67.5, 74.0]}, "about": "Each is the middle of the two kicks that it lies between. The second needs an empty site: one that is left over when as many sites as possible are each given an atom of their own, within 0.8 of their shortest bond, or 0.65 for an atom of another element that has a nearer site. The second is usually sought up to three times the first, or 153 eV. The first also counts switched bonds and swapped atoms, if they cost over 0.5 eV. Either counts damage among any of the crystal's elements, and not only the struck one."}, "kicks_tried_in_r²SCAN": [{"kick_eV": 11.9, "outcome": "no damage: the crystal healed", "farthest_move_of_the_struck_atom_Å": 1.45, "most_kinetic_energy_of_another_atom_eV": 4.3, "fs": 131, "steps": 70, "drift_in_energy_as_percent_of_the_kick": 1.8}, {"kick_eV": 14.3, "outcome": "no damage: the crystal healed", "farthest_move_of_the_struck_atom_Å": 1.53, "most_kinetic_energy_of_another_atom_eV": 5.3, "fs": 125, "steps": 73, "drift_in_energy_as_percent_of_the_kick": 1.6}, {"kick_eV": 17.2, "outcome": "no damage: the crystal healed", "farthest_move_of_the_struck_atom_Å": 1.61, "most_kinetic_energy_of_another_atom_eV": 6.6, "fs": 125, "steps": 78, "drift_in_energy_as_percent_of_the_kick": 1.5}, {"kick_eV": 20.6, "outcome": "no damage: the crystal healed", "farthest_move_of_the_struck_atom_Å": 1.68, "most_kinetic_energy_of_another_atom_eV": 8.2, "fs": 120, "steps": 78, "drift_in_energy_as_percent_of_the_kick": 0.9}, {"kick_eV": 24.8, "outcome": "no damage: the crystal healed", "farthest_move_of_the_struck_atom_Å": 1.75, "most_kinetic_energy_of_another_atom_eV": 10.2, "fs": 146, "steps": 98, "drift_in_energy_as_percent_of_the_kick": 1.0}, {"kick_eV": 29.7, "outcome": "no damage: the crystal healed", "farthest_move_of_the_struck_atom_Å": 1.81, "most_kinetic_energy_of_another_atom_eV": 12.6, "fs": 184, "steps": 122, "drift_in_energy_as_percent_of_the_kick": 0.7}, {"kick_eV": 35.7, "outcome": "no damage: the crystal healed", "farthest_move_of_the_struck_atom_Å": 1.88, "most_kinetic_energy_of_another_atom_eV": 15.6, "fs": 141, "steps": 102, "drift_in_energy_as_percent_of_the_kick": 0.3}, {"kick_eV": 42.8, "outcome": "no damage: the crystal healed", "farthest_move_of_the_struck_atom_Å": 1.94, "most_kinetic_energy_of_another_atom_eV": 19.2, "fs": 175, "steps": 132, "drift_in_energy_as_percent_of_the_kick": -0.6}, {"kick_eV": 51.4, "outcome": "no damage: the crystal healed", "farthest_move_of_the_struck_atom_Å": 3.06, "most_kinetic_energy_of_another_atom_eV": 23.6, "fs": 268, "steps": 155, "drift_in_energy_as_percent_of_the_kick": -0.4}, {"kick_eV": 61.6, "outcome": "no damage: the crystal healed", "farthest_move_of_the_struck_atom_Å": 3.23, "most_kinetic_energy_of_another_atom_eV": 29.0, "fs": 602, "steps": 298, "drift_in_energy_as_percent_of_the_kick": -0.5}, {"kick_eV": 67.5, "outcome": "no damage: the crystal healed, after 2 N atoms had changed places", "farthest_move_of_the_struck_atom_Å": 4.66, "most_kinetic_energy_of_another_atom_eV": 32.1, "fs": 399, "steps": 226, "drift_in_energy_as_percent_of_the_kick": -0.6}, {"kick_eV": 74.0, "outcome": "damage (empty sites: 1 N; atoms between sites or sharing one: 2 N)", "farthest_move_of_the_struck_atom_Å": 6.08, "most_kinetic_energy_of_another_atom_eV": 35.5, "stored_energy_eV": 8.16, "fs": 893, "steps": 364, "drift_in_energy_as_percent_of_the_kick": -1.2}], "course_of_the_weakest_damaging_kick_in_r²SCAN": {"kick_eV": 74.0, "columns": ["fs", "the struck atom's distance from its site, Å", "its kinetic energy, eV", "the cell's potential energy, eV"], "rows": [[2.47, 0.76, 55.94, 17.7], [3.59, 1.02, 20.01, 51.18], [5.45, 1.04, 13.8, 33.09], [8.07, 0.6, 35.54, 2.58], [11.61, 0.51, 32.5, 7.02], [17.51, 1.44, 29.56, 11.71], [26.28, 2.03, 14.88, 27.16], [38.68, 2.26, 8.82, 32.26], [57.78, 3.94, 6.1, 42.6], [87.9, 5.53, 0.25, 51.1], [131.81, 5.99, 0.3, 47.1], [194.32, 5.83, 0.7, 32.36], [293.17, 5.47, 0.06, 35.46], [437.86, 5.94, 0.13, 25.63], [657.65, 5.8, 0.02, 19.32]], "highest_potential_energy": {"eV": 61.39, "as_percent_of_the_kick": 83, "fs": 4.4, "the_struck_atom's_distance_from_its_site_Å": 1.1}, "most_kinetic_energy_of_another_atom": {"element": "Ga", "eV": 35.48, "fs": 8.1}, "closest_approaches_Å": {"Ga–Ga": 1.94, "Ga–N": 0.92, "N–N": 1.3}, "error_of_the_PAW_files_for_two_free_atoms_that_close_as_percent_of_the_kick": {"Ga–Ga": 0.2, "Ga–N": 3.3, "N–N": 0.1}}, "what_it_leaves_in_r²SCAN": {"kick_eV": 74.0, "the_struck_atom_ends": "sharing a site of N with an atom of N, 5.8 Å from its start", "empty_sites": [{"element": "N", "from_the_struck_atom's_site_Å": 0.0}], "atoms_out_of_place": 2, "those_atoms": [{"atom": "the struck N (number 2)", "moved_Å": 5.8, "nearest_site": "N", "from_that_site_Å": 0.66, "from_the_nearest_empty_site_or_its_periodic_image_Å": 5.8, "shares_that_site_with_number": 54, "neighbours_Å": [["N", 1.45], ["Ga", 1.82], ["Ga", 1.83]]}, {"atom": "another N (number 54)", "moved_Å": 0.82, "nearest_site": "N", "from_that_site_Å": 0.82, "from_the_nearest_empty_site_or_its_periodic_image_Å": 6.71, "shares_that_site_with_number": 2, "neighbours_Å": [["N", 1.45], ["Ga", 1.84], ["Ga", 1.85], ["Ga", 2.27]]}], "atoms_that_took_a_like_atom's_site": 0, "stored_energy_eV": 8.16, "stored_as_percent_of_the_kick": 11}, "energies_by_method": {"about": "Single points in VASP, without spin, on the r²SCAN structures from the kick of 74.0 eV, each less the perfect cell's energy in the same method. They show how far the methods agree on the energies behind the threshold, and aren't thresholds themselves.", "potential_energy_of_its_highest_frame": {"r²SCAN": {"eV": 61.4}, "PBEsol": {"eV": 60.33, "percent_over_r²SCAN": -1.7}, "RPBE": {"eV": 60.91, "percent_over_r²SCAN": -0.8}, "HSE06": {"eV": 61.55, "percent_over_r²SCAN": 0.2}, "with_other_settings": {"r²SCAN on four k-points": {"eV": 61.44, "percent_over_r²SCAN": 0.1}, "r²SCAN at 900 eV, with the PAW files Ga_d_GW, N_h_GW": {"eV": 64.92, "percent_over_r²SCAN": 5.7}}, "the_methods_agree_on_its_sign": true}, "energy_stored_in_the_relaxed_damage": {"r²SCAN": {"eV": 8.16}, "PBEsol": {"eV": 7.39, "percent_over_r²SCAN": -9.4}, "RPBE": {"eV": 7.71, "percent_over_r²SCAN": -5.6}, "HSE06": {"eV": 8.02, "percent_over_r²SCAN": -1.7}, "with_other_settings": {"r²SCAN on four k-points": {"eV": 8.28, "percent_over_r²SCAN": 1.4}, "r²SCAN at 900 eV, with the PAW files Ga_d_GW, N_h_GW": {"eV": 8.13, "percent_over_r²SCAN": -0.4}}, "the_methods_agree_on_its_sign": true}, "spin": "In r²SCAN, a start from parallel moments on the atoms around the damage finds no lower state with spin."}, "projectiles_from_r²SCAN's_threshold_for_any_damage": {"about": "The least energy with which each could hand a free atom of this element 70.8 eV, in one head-on collision. These aren't a real ion's thresholds: it loses energy on its way in and pushes on several atoms at once, but in a compound can hand on more by way of another element's atom.", "ions_eV": {"H": 283.0, "He": 102.0, "B": 72.0, "F": 72.5, "Ar": 92.1, "As": 133.0, "Xe": 203.0}, "electron_keV": 339.0}, "doubts": ["Some of these results are doubtful; see the notes after them."], "structures": {"about": "Lengths are in Å, positions are Cartesian, and atoms are counted from 0.", "primitive_cell": {"symbols": ["Ga", "Ga", "N", "N"], "cell": [[3.1878, 0.0, 0.0], [-1.5939, 2.7608, 0.0], [0.0, 0.0, 5.1916]], "positions": [[0.0, 1.8405, 0.0001], [1.5939, 0.9203, 2.5959], [0.0, 1.8405, 1.956], [1.5939, 0.9203, 4.5518]]}, "struck_atom_of_the_primitive_cell": 2, "supercell_in_primitive_vectors": [[3, 3, -2], [-3, -3, -2], [1, 5, 0]], "struck_atom_of_the_supercell": {"number": 2, "starts_at": [-3.188, -3.681, -8.427]}, "supercell_after_the_kick_of_74.0_eV": {"symbols": ["Ga", "Ga", "N", "N", "Ga", "Ga", "N", "N", "Ga", "Ga", "N", "N", "Ga", "Ga", "N", "N", "Ga", "Ga", "N", "N", "Ga", "Ga", "N", "N", "Ga", "Ga", "N", "N", "Ga", "Ga", "N", "N", "Ga", "Ga", "N", "N", "Ga", "Ga", "N", "N", "Ga", "Ga", "N", "N", "Ga", "Ga", "N", "N", "Ga", "Ga", "N", "N", "Ga", "Ga", "N", "N", "Ga", "Ga", "N", "N", "Ga", "Ga", "N", "N", "Ga", "Ga", "N", "N", "Ga", "Ga", "N", "N", "Ga", "Ga", "N", "N", "Ga", "Ga", "N", "N", "Ga", "Ga", "N", "N", "Ga", "Ga", "N", "N", "Ga", "Ga", "N", "N", "Ga", "Ga", "N", "N", "Ga", "Ga", "N", "N", "Ga", "Ga", "N", "N", "Ga", "Ga", "N", "N", "Ga", "Ga", "N", "N", "Ga", "Ga", "N", "N", "Ga", "Ga", "N", "N", "Ga", "Ga", "N", "N", "Ga", "Ga", "N", "N", "Ga", "Ga", "N", "N", "Ga", "Ga", "N", "N", "Ga", "Ga", "N", "N", "Ga", "Ga", "N", "N", "Ga", "Ga", "N", "N", "Ga", "Ga", "N", "N", "Ga", "Ga", "N", "N", "Ga", "Ga", "N", "N", "Ga", "Ga", "N", "N", "Ga", "Ga", "N", "N", "Ga", "Ga", "N", "N", "Ga", "Ga", "N", "N", "Ga", "Ga", "N", "N", "Ga", "Ga", "N", "N", "Ga", "Ga", "N", "N", "Ga", "Ga", "N", "N"], "cell": [[4.7818, 8.2823, -10.3832], [-4.7818, -8.2823, -10.3832], [-4.7818, 13.8038, 0.0]], "positions": [[-3.19, -3.7, -10.43], [-1.6, -4.61, -7.79], [-4.29, -6.69, -3.6], [-1.62, -4.6, -5.85], [-4.79, -0.92, -10.38], [-3.19, -1.84, -7.75], [-4.77, -0.95, -8.42], [-3.19, -1.87, -5.82], [-6.39, 1.84, -10.37], [-4.79, 0.91, -7.76], [-6.38, 1.82, -8.42], [-4.78, 0.9, -5.82], [-7.97, 4.58, -10.41], [-6.37, 3.67, -7.79], [-7.96, 4.57, -8.46], [-6.35, 3.66, -5.84], [-1.57, -0.89, -15.56], [0.02, -1.81, -12.98], [-1.6, -0.9, -13.6], [0.0, -1.83, -11.02], [-1.6, -0.95, -10.34], [0.01, -1.84, -7.77], [-1.6, -0.97, -8.39], [0.0, -1.85, -5.82], [-1.59, -0.92, -5.2], [-0.01, -1.85, -2.61], [-1.6, -0.92, -3.25], [0.0, -1.85, -0.65], [-3.19, 1.84, -15.58], [-1.81, 0.89, -12.86], [-3.3, 1.85, -13.63], [-1.72, 0.86, -10.91], [-3.24, 1.85, -10.33], [-1.58, 0.94, -7.83], [-3.22, 1.85, -8.39], [-1.59, 0.91, -5.86], [-3.18, 1.83, -5.2], [-1.58, 0.92, -2.6], [-3.18, 1.83, -3.24], [-1.59, 0.92, -0.65], [-4.79, 4.6, -10.4], [-3.2, 3.69, -7.77], [-4.79, 4.61, -8.44], [-3.19, 3.67, -5.82], [-4.78, 4.6, -5.19], [-3.17, 3.67, -2.6], [-4.75, 4.58, -3.23], [-3.18, 3.67, -0.65], [-6.37, 7.36, -10.42], [-4.77, 6.44, -7.79], [-6.37, 7.39, -8.47], [-4.76, 6.44, -5.85], [0.07, 1.79, -15.73], [1.83, 0.79, -13.03], [-0.38, 2.05, -12.93], [1.65, 0.88, -11.08], [-0.02, 1.85, -10.69], [1.56, 0.94, -7.84], [-0.01, 1.84, -8.53], [1.59, 0.92, -5.86], [0.0, 1.84, -5.22], [1.6, 0.91, -2.62], [0.0, 1.84, -3.25], [1.6, 0.91, -0.66], [0.01, 1.83, -0.02], [1.64, 0.89, 2.53], [0.03, 1.85, 1.94], [1.68, 0.86, 4.44], [-1.6, 4.61, -15.59], [-0.08, 3.88, -12.86], [-1.66, 4.69, -13.64], [-0.01, 3.82, -10.91], [-1.63, 4.64, -10.34], [-0.01, 3.66, -7.84], [-1.62, 4.62, -8.39], [0.0, 3.68, -5.86], [-1.59, 4.6, -5.2], [0.0, 3.67, -2.62], [-1.58, 4.6, -3.24], [0.0, 3.67, -0.64], [-3.2, 7.37, -15.58], [-1.63, 6.49, -12.98], [-3.22, 7.39, -13.63], [-1.61, 6.47, -11.02], [-3.2, 7.37, -10.38], [-1.59, 6.45, -7.77], [-3.19, 7.37, -8.42], [-1.58, 6.45, -5.82], [-3.18, 7.36, -5.19], [-1.57, 6.44, -2.6], [-3.14, 7.37, -3.24], [-1.59, 6.44, -0.64], [-4.78, 10.13, -15.57], [-3.2, 9.22, -12.97], [-4.79, 10.14, -13.61], [-3.19, 9.21, -11.02], [-4.77, 10.14, -10.38], [-3.2, 9.2, -7.78], [-4.81, 10.13, -8.43], [-3.2, 9.2, -5.83], [-4.79, 10.12, -5.18], [-3.22, 9.2, -2.59], [-4.81, 10.12, -3.24], [-3.2, 9.2, -0.64], [1.57, 4.56, -15.54], [3.17, 3.65, -12.97], [1.57, 4.6, -13.6], [3.17, 3.68, -11.02], [1.61, 4.64, -10.34], [3.19, 3.69, -7.78], [1.61, 4.62, -8.39], [3.19, 3.69, -5.82], [1.59, 4.6, -5.21], [3.19, 3.69, -2.62], [1.59, 4.6, -3.24], [3.19, 3.69, -0.64], [-0.01, 7.35, -15.56], [1.6, 6.44, -12.96], [0.0, 7.35, -13.61], [1.61, 6.46, -11.01], [0.0, 7.36, -10.37], [1.6, 6.45, -7.76], [0.0, 7.36, -8.42], [1.61, 6.46, -5.81], [0.01, 7.37, -5.18], [1.59, 6.43, -2.6], [0.01, 7.36, -3.22], [1.58, 6.41, -0.61], [-1.58, 10.11, -15.57], [0.02, 9.18, -12.97], [-1.57, 10.07, -13.62], [0.0, 9.2, -11.02], [-1.59, 10.12, -10.37], [0.0, 9.2, -7.78], [-1.6, 10.12, -8.42], [-0.01, 9.2, -5.83], [-1.6, 10.12, -5.19], [-0.07, 9.21, -2.59], [-1.64, 10.13, -3.24], [-0.04, 9.19, -0.63], [-3.17, 12.87, -15.58], [-1.54, 11.89, -12.97], [-3.1, 12.76, -13.63], [-1.58, 11.94, -11.01], [-3.18, 12.88, -10.39], [-1.59, 11.97, -7.79], [-3.18, 12.88, -8.43], [-1.59, 11.96, -5.83], [-3.19, 12.89, -5.2], [-1.6, 11.97, -2.61], [-3.2, 12.88, -3.25], [-1.59, 11.95, -0.65], [3.2, 7.36, -10.38], [4.79, 6.45, -7.78], [3.2, 7.37, -8.43], [4.79, 6.45, -5.83], [1.6, 10.12, -10.39], [3.19, 9.21, -7.81], [1.59, 10.12, -8.44], [3.18, 9.22, -5.87], [0.01, 12.88, -10.39], [1.6, 11.96, -7.79], [0.02, 12.88, -8.43], [1.59, 11.96, -5.84], [0.0, 12.89, -5.2], [1.6, 11.96, -2.6], [-0.01, 12.89, -3.24], [1.59, 11.96, -0.64], [-1.59, 15.63, -15.58], [0.09, 14.71, -12.97], [-1.43, 15.63, -13.64], [0.02, 14.72, -11.01], [-1.6, 15.64, -10.39], [-0.01, 14.72, -7.79], [-1.59, 15.65, -8.43], [-0.01, 14.73, -5.84], [-1.61, 15.65, -5.21], [0.0, 14.72, -2.61], [-1.6, 15.65, -3.24], [0.0, 14.73, -0.66], [3.18, 12.89, -10.4], [4.8, 11.98, -7.83], [3.21, 12.89, -8.45], [4.78, 11.98, -5.89], [1.59, 15.65, -10.37], [3.18, 14.73, -7.78], [1.6, 15.65, -8.42], [3.18, 14.73, -5.84], [-0.01, 18.4, -10.38], [1.58, 17.49, -7.78], [0.0, 18.41, -8.42], [1.59, 17.49, -5.83]]}}, "notes_on_the_results": {"doubts": ["At 67.5 eV a Ga–N distance fell to 0.93 Å, where these PAW files put two free atoms' energy 2.1 eV (3% of the kick) over that with all electrons.", "At 74.0 eV a Ga–N distance fell to 0.92 Å, where these PAW files put two free atoms' energy 2.4 eV (3% of the kick) over that with all electrons."]}, "run_times": ["r²SCAN relaxation of the crystal's own cell in VASP (4 atoms): 282 s on 16 vCPUs (AMD EPYC).", "r²SCAN relaxation in VASP (192 atoms): 1,568 s on 32 vCPUs (AMD EPYC).", "a leg of a r²SCAN trajectory in VASP, 33 runs (192 atoms): 903 to 7,455 s each on 32 vCPUs (AMD EPYC, Intel Xeon).", "r²SCAN relaxation after a trajectory, in VASP (192 atoms): 3,134 s on 32 vCPUs (AMD EPYC).", "single points in VASP (r²SCAN, PBEsol, RPBE), 3 runs (192 atoms): 431 to 541 s each on 32 vCPUs (AMD EPYC, Intel Xeon).", "single point in VASP (r²SCAN), 7 runs (192 atoms): 587 to 1,922 s each on 32 vCPUs (AMD EPYC, Intel Xeon).", "single points in VASP (r²SCAN, HSE06), 3 runs (192 atoms): 3,725 to 4,451 s each on 32 vCPUs (AMD EPYC, Intel Xeon).", "r²SCAN single point in VASP, with Bader's charges by critic2 (192 atoms): 369 s on 32 vCPUs (AMD EPYC)."]}